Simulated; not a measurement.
{"formula": "Bi2OS2", "space_group": "Cmc2_1", "property": "Pockels effect", "method": {"name": "r²SCAN perturbation theory for χ⁽²⁾, the Raman tensors, the Born charges and the vibrations at Γ, in a clamped cell at 0 K and at low optical frequency", "program": "The DFT code, with our own scripts for combining those by Veithen, Gonze and Ghosez's formula", "known_error": "In our tests on ten bulk crystals with gaps over 1.5 eV in r²SCAN, a main entry was typically 16% from the measured one and 0.6 to 1.3 times it, but three or four times off against films of AlN and GaN, and other entries were rougher."}, "notes": ["r is in Voigt's notation, with x, y and z along a, b and c. Symmetry gives the entries that aren't listed, and all change sign in the inverted crystal.", "Each largest value is over all polarisations of the light and directions of the field. The field's sense, which isn't given, is the one that makes r positive, and its parts' signs follow that.", "A field E changes the refractive index n by −n³rE/2.", "If spin–orbit coupling, which this response leaves out, makes the real gap narrower than r²SCAN's is without it, the electrons' response is probably larger.", "Where a cation has a lone pair, as Pb, Bi and Sn can, r²SCAN can greatly overstate the polar distortion, as it did in PbTiO₃ and Sn₂P₂S₆.", "The tests that give the known error had no compound of Bi.", "The remaining notes are on the crystal's structure and ground state.", "Without spin–orbit coupling, the gap in r²SCAN of a compound of Pb, Bi or Po can be far wider than the real one, as it is in PbTe and Bi₂Te₃.", "With spin–orbit coupling a gap in r²SCAN is usually too narrow, so it needn't be nearer the real one than the gap without."], "caution": "The crystal's structure or ground state is in some doubt; see the notes after the results.", "structure": {"cell": {"a": 3.924, "b": 15.401, "c": 7.515}, "sites": [["Bi", "4a", 0, 0.0577, 0], ["Bi", "4a", 0, 0.3298, 0.1389], ["O", "4a", 0, 0.1005, 0.7203], ["S", "4a", 0, 0.2989, 0.5002], ["S", "4a", 0, 0.4545, 0.8685]], "relaxed_in": "r²SCAN", "starting_structure": "a calculated one from the Alexandria database"}, "values": {"largest_r_pm_per_V": 10.2, "largest_n3r_pm_per_V": 256, "largest_n3r_over_the_permittivity_along_the_field_pm_per_V": 8.93, "of_the_largest_r": {"light_polarised": "along c", "field": "along c", "electrons_part_pm_per_V": 3.11, "ions_part_pm_per_V": 7.11, "clamped_permittivity_along_the_field": 28.7, "vibrations_that_give_most": [{"frequency_cm-1": 89, "part_pm_per_V": 2.69, "kinetic_energy": "88% on Bi"}, {"frequency_cm-1": 176, "part_pm_per_V": 2.14, "kinetic_energy": "80% on S and 15% on Bi"}, {"frequency_cm-1": 42, "part_pm_per_V": 1.32, "kinetic_energy": "94% on Bi"}]}, "r_pm_per_V": {"r33": -10.2, "r42": 8.25, "r23": 6.56, "r51": 5.88, "r13": 0.83}, "electrons_parts_pm_per_V": {"r33": -3.11, "r42": 0.89, "r23": 0.77, "r51": 0.45, "r13": 0.34}, "ions_parts_pm_per_V": {"r33": -7.11, "r42": 7.36, "r23": 5.79, "r51": 5.43, "r13": 0.49}, "refractive_indices_for_light_polarised": {"along a": 3.369, "along b": 3.151, "along c": 2.925}}, "ground_state": {"method": "r²SCAN", "program": "dft", "energy_above_hull_meV_per_atom": 33, "magnetic_order": "none"}, "notes_on_the_results": {"notes": ["The electrons' response keeps r²SCAN's own gap, which is about 1.7 eV on its k-mesh, though a mesh can miss the band edges. The cell is clamped, as above its acoustic resonances, so the part that a piezoelectric strain adds is left out.", "The product n³r is largest for about the same light and field as r.", "The ratio of n³r to the clamped permittivity along the field is largest for about the same light and field as r.", "The remaining notes are on the crystal's structure and ground state.", "The crystal lies 33 meV per atom above another structure of this formula, one from the Materials Project in space group P4/nmm."]}, "run_times": {"this_property": ["r²SCAN DFPT Raman tensors and χ⁽²⁾ with their ground state (10 atoms, 108 k-points, 405-point k-mesh for the density and further k-points of its own for the field's response): 2.0 min on 16 vCPUs (AMD EPYC).", "r²SCAN DFPT Γ-point phonons, permittivity and Born charges with their ground state (10 atoms, 80 k-points, further k-points of its own for the field's response): 61 s on 16 vCPUs (AMD EPYC).", "Together these used 48 vCPU-minutes."]}}